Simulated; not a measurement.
{"formula": "CaSc2O4", "space_group": "Pnma", "property": "phonon spectrum", "method": {"name": "harmonic phonons by finite displacements in r²SCAN", "program": "The DFT code for the forces and phonopy 4.13 for the interpolation, with our own scripts for the force constants and sums", "known_error": "In our tests of r²SCAN on insulators without moments, the highest optical frequency at Γ, without any longitudinal shift, was typically 1.3% from the measured one (91 crystals) and the entropy at 298 K 1.2% (62), with nine in ten within about 6 and 4%, but one soft polar mode was 30% too low."}, "notes": ["The force constants are from frozen waves at 12 distinct wavevectors, on a superlattice that is at least 12 Å across.", "The LO–TO splitting is from Born charges and ε∞ found by perturbation theory with r²SCAN.", "The optical frequencies at Γ are without the shift of the longitudinal modes.", "The sums over the modes are given whether or not the crystal survives to each temperature, and leave out anharmonicity and thermal expansion.", "An instability between the calculated wavevectors could be missed, as could a weak one to a uniform strain.", "The Debye temperature is that of a Debye spectrum with the same mean frequency, and can lie far from the usual one, which rests on the sound waves.", "The dispersion's lines are in the reciprocal axes of the conventional cell, and run from Γ up to the wave that doubles the primitive cell. A point with * is interpolated, which is least sure for the lowest branches, and can make a real mode imaginary. At ζ = 0 the longitudinal modes have their shift for that direction.", "Wavevectors q are in the reciprocal axes of the conventional cell.", "The remaining notes are on the crystal's structure and ground state.", "The gap in r²SCAN is typically 20 to 30% too narrow, by our tests."], "values": {"has_imaginary_modes": false, "highest_frequency_cm-1": 716, "optical_frequencies_at_gamma_cm-1": [106, 107, 117, 124, 127, 131, 137, 144, 151, 153, 154, 162, 169, 172, 174, 180, 184, 188, 193, 196, 207, 213, 222, 236, 241, 252, 266, 266, 278, 293, 294, 294, 303, 303, 305, 308, 313, 314, 314, 322, 327, 352, 352, 356, 357, 360, 364, 366, 367, 368, 378, 380, 384, 388, 390, 404, 418, 427, 433, 443, 443, 444, 444, 445, 453, 470, 471, 472, 496, 503, 545, 563, 563, 571, 612, 621, 630, 657, 669, 671, 692], "highest_longitudinal_frequency_at_gamma_cm-1": 716, "frequencies_at_zone_boundary_cm-1": {"q = (0, 0, 1/2)": [66, 66, 70, 70, 126, 126, 128, 128, 142, 142, 144, 144, 154, 154, 158, 158, 163, 163, 170, 170, 191, 191, 193, 193, 212, 212, 240, 240, 266, 266, 284, 284, 289, 289, 305, 305, 308, 308, 310, 310, 320, 320, 326, 326, 354, 354, 357, 357, 365, 365, 372, 372, 375, 375, 388, 388, 389, 389, 407, 407, 442, 442, 444, 444, 445, 445, 457, 457, 475, 475, 500, 500, 546, 546, 578, 578, 609, 609, 642, 642, 661, 661, 706, 706], "q = (1/2, 0, 0)": [75, 75, 75, 75, 121, 121, 122, 122, 136, 136, 140, 140, 153, 153, 155, 155, 169, 169, 188, 188, 190, 190, 208, 208, 238, 238, 246, 246, 251, 251, 260, 260, 287, 287, 298, 298, 302, 302, 310, 310, 312, 312, 333, 333, 335, 335, 346, 346, 369, 369, 379, 379, 387, 387, 389, 389, 409, 409, 426, 426, 438, 438, 443, 443, 444, 444, 447, 447, 481, 481, 501, 501, 550, 550, 552, 552, 626, 626, 635, 635, 670, 670, 683, 683], "q = (1/2, 0, 1/2)": [98, 98, 99, 99, 99, 99, 110, 110, 143, 143, 151, 151, 154, 154, 165, 165, 173, 173, 176, 176, 189, 189, 207, 207, 214, 214, 235, 235, 257, 257, 258, 258, 284, 284, 286, 286, 305, 305, 307, 307, 336, 336, 344, 344, 345, 345, 346, 346, 369, 369, 382, 382, 384, 384, 389, 389, 407, 407, 410, 410, 438, 438, 442, 442, 445, 445, 460, 460, 471, 471, 503, 503, 552, 552, 554, 554, 619, 619, 639, 639, 680, 680, 682, 682], "q = (1/2, 1/2, 0)": [150, 150, 150, 150, 168, 168, 168, 168, 212, 212, 212, 212, 221, 221, 221, 221, 242, 242, 242, 242, 261, 261, 261, 261, 279, 279, 279, 279, 287, 287, 287, 287, 317, 317, 317, 317, 344, 344, 344, 344, 363, 363, 363, 363, 374, 374, 374, 374, 387, 387, 387, 387, 412, 412, 412, 412, 430, 430, 430, 430, 441, 441, 441, 441, 474, 474, 474, 474, 484, 484, 484, 484, 501, 501, 501, 501, 584, 584, 584, 584, 597, 597, 597, 597], "q = (1/2, 1/2, 1/2)": [151, 151, 151, 151, 165, 165, 165, 165, 214, 214, 214, 214, 226, 226, 226, 226, 241, 241, 241, 241, 256, 256, 256, 256, 275, 275, 275, 275, 289, 289, 289, 289, 320, 320, 320, 320, 342, 342, 342, 342, 364, 364, 364, 364, 375, 375, 375, 375, 381, 381, 381, 381, 417, 417, 417, 417, 432, 432, 432, 432, 446, 446, 446, 446, 472, 472, 472, 472, 486, 486, 486, 486, 495, 495, 495, 495, 584, 584, 584, 584, 598, 598, 598, 598], "q = (0, 1/2, 0)": [152, 152, 153, 153, 161, 161, 169, 169, 213, 213, 214, 214, 224, 224, 224, 224, 229, 229, 242, 242, 255, 255, 267, 267, 267, 267, 282, 282, 289, 289, 291, 291, 308, 308, 329, 329, 334, 334, 336, 336, 367, 367, 369, 369, 378, 378, 379, 379, 386, 386, 391, 391, 407, 407, 419, 419, 428, 428, 430, 430, 436, 436, 448, 448, 471, 471, 475, 475, 480, 480, 489, 489, 495, 495, 507, 507, 584, 584, 584, 584, 595, 595, 598, 598], "q = (0, 1/2, 1/2)": [153, 153, 154, 154, 158, 158, 167, 167, 215, 215, 218, 218, 222, 222, 227, 227, 231, 231, 236, 236, 259, 259, 262, 262, 269, 269, 284, 284, 285, 285, 288, 288, 310, 310, 331, 331, 335, 335, 336, 336, 366, 366, 371, 371, 377, 377, 378, 378, 384, 384, 394, 394, 401, 401, 427, 427, 427, 427, 433, 433, 439, 439, 460, 460, 470, 470, 472, 472, 478, 478, 482, 482, 496, 496, 499, 499, 583, 583, 585, 585, 592, 592, 604, 604]}, "dispersion_cm-1": {"(ζ, 0, 0)": {"ζ = 0": [0, 0, 0, 107, 114, 117, 124, 127, 131, 137, 144, 151, 153, 157, 162, 169, 172, 174, 180, 184, 188, 193, 196, 207, 222, 225, 241, 252, 263, 266, 266, 277, 293, 294, 294, 303, 303, 305, 308, 313, 314, 314, 322, 327, 352, 356, 357, 360, 364, 364, 366, 368, 378, 380, 384, 388, 390, 404, 406, 427, 433, 443, 443, 444, 444, 445, 453, 458, 470, 471, 496, 503, 545, 563, 563, 571, 612, 621, 629, 649, 669, 671, 674, 692], "ζ = 1/4*": [39, 40, 69, 102, 103, 117, 122, 122, 131, 134, 146, 153, 153, 155, 162, 164, 171, 176, 180, 186, 191, 194, 200, 203, 230, 230, 242, 250, 251, 252, 270, 277, 286, 293, 295, 302, 303, 303, 308, 311, 312, 312, 327, 332, 340, 343, 351, 353, 367, 368, 369, 376, 385, 387, 388, 390, 393, 411, 417, 423, 436, 442, 443, 443, 444, 444, 445, 457, 475, 478, 499, 501, 546, 558, 558, 561, 619, 625, 629, 645, 669, 672, 676, 690], "ζ = 1/2": [75, 75, 75, 75, 121, 121, 122, 122, 136, 136, 140, 140, 153, 153, 155, 155, 169, 169, 188, 188, 190, 190, 208, 208, 238, 238, 246, 246, 251, 251, 260, 260, 287, 287, 298, 298, 302, 302, 310, 310, 312, 312, 333, 333, 335, 335, 346, 346, 369, 369, 379, 379, 387, 387, 389, 389, 409, 409, 426, 426, 438, 438, 443, 443, 444, 444, 447, 447, 481, 481, 501, 501, 550, 550, 552, 552, 626, 626, 635, 635, 670, 670, 683, 683]}, "(0, ζ, 0)": {"ζ = 0": [0, 0, 0, 106, 107, 117, 124, 127, 131, 137, 144, 151, 153, 154, 162, 169, 172, 174, 180, 184, 188, 193, 196, 207, 213, 222, 236, 241, 252, 266, 266, 277, 293, 294, 294, 303, 305, 308, 313, 314, 314, 322, 327, 352, 352, 356, 357, 360, 364, 366, 367, 368, 378, 380, 384, 388, 390, 404, 418, 427, 433, 433, 443, 443, 444, 444, 453, 470, 471, 472, 496, 503, 545, 563, 563, 571, 612, 621, 630, 657, 669, 671, 680, 692], "ζ = 1/4": [110, 118, 139, 142, 150, 160, 161, 167, 174, 182, 191, 196, 198, 207, 211, 219, 220, 222, 226, 227, 228, 237, 244, 244, 252, 258, 269, 278, 280, 281, 285, 287, 296, 303, 303, 307, 317, 319, 322, 329, 337, 343, 350, 350, 356, 358, 359, 371, 373, 379, 383, 384, 395, 397, 398, 407, 414, 414, 419, 423, 425, 431, 433, 441, 443, 451, 456, 459, 468, 469, 490, 506, 520, 524, 525, 530, 600, 604, 612, 626, 630, 632, 648, 657], "ζ = 1/2": [152, 152, 153, 153, 161, 161, 169, 169, 213, 213, 214, 214, 224, 224, 224, 224, 229, 229, 242, 242, 255, 255, 267, 267, 267, 267, 282, 282, 289, 289, 291, 291, 308, 308, 329, 329, 334, 334, 336, 336, 367, 367, 369, 369, 378, 378, 379, 379, 386, 386, 391, 391, 407, 407, 419, 419, 428, 428, 430, 430, 436, 436, 448, 448, 471, 471, 475, 475, 480, 480, 489, 489, 495, 495, 507, 507, 584, 584, 584, 584, 595, 595, 598, 598]}, "(0, 0, ζ)": {"ζ = 0": [0, 0, 0, 106, 107, 117, 124, 127, 131, 137, 144, 151, 153, 154, 162, 169, 172, 174, 181, 184, 188, 193, 196, 207, 213, 230, 236, 241, 261, 266, 277, 279, 294, 294, 295, 303, 303, 305, 308, 313, 314, 314, 322, 327, 352, 356, 357, 360, 364, 366, 367, 368, 374, 378, 380, 388, 390, 404, 418, 423, 427, 443, 443, 444, 444, 445, 447, 470, 471, 472, 496, 503, 545, 563, 563, 571, 610, 621, 630, 645, 657, 671, 692, 716], "ζ = 1/4*": [34, 37, 65, 96, 97, 118, 123, 134, 140, 142, 144, 152, 152, 156, 159, 168, 168, 169, 175, 182, 187, 189, 195, 204, 209, 219, 224, 258, 263, 270, 273, 280, 286, 295, 297, 303, 304, 312, 312, 313, 314, 320, 324, 327, 349, 357, 357, 362, 363, 364, 366, 373, 375, 378, 381, 388, 390, 394, 408, 423, 432, 443, 443, 445, 445, 448, 451, 464, 470, 477, 498, 501, 544, 554, 569, 578, 609, 614, 638, 644, 656, 668, 697, 713], "ζ = 1/2": [66, 66, 70, 70, 126, 126, 128, 128, 142, 142, 144, 144, 154, 154, 158, 158, 163, 163, 170, 170, 191, 191, 193, 193, 212, 212, 240, 240, 266, 266, 284, 284, 289, 289, 305, 305, 308, 308, 310, 310, 320, 320, 326, 326, 354, 354, 357, 357, 365, 365, 372, 372, 375, 375, 388, 388, 389, 389, 407, 407, 442, 442, 444, 444, 445, 445, 457, 457, 475, 475, 500, 500, 546, 546, 578, 578, 609, 609, 642, 642, 661, 661, 706, 706]}}, "density_of_states": {"bin_width_cm-1": 40, "percent_of_modes": [0, 0, 2, 7, 7, 10, 8, 9, 9, 12, 9, 9, 5, 2, 3, 5, 2, 0]}, "mean_frequency_cm-1": 349, "mean_frequency_by_element_cm-1": {"Ca": 220, "Sc": 290, "O": 411}, "debye_temperature_of_the_mean_frequency_K": 669, "widest_gap_cm-1": 0, "zero_point_energy_meV_per_atom": 64.9, "vibrational_free_energy_meV_per_atom": {"50 K": 65, "100 K": 64, "200 K": 57, "298 K": 43, "600 K": -37, "1000 K": -199}, "vibrational_entropy_J_per_K_mol_atoms": {"50 K": 0.4, "100 K": 2.9, "200 K": 10.4, "298 K": 17.4, "600 K": 32.6, "1000 K": 44.8}, "isochoric_heat_capacity_J_per_K_mol_atoms": {"50 K": 1.4, "100 K": 6.5, "200 K": 15.3, "298 K": 19.5, "600 K": 23.3, "1000 K": 24.3}, "isochoric_specific_heat_at_298_K_J_per_g_K": 0.703, "mean_on_site_force_constant_N_per_m": {"Ca": 131, "Sc": 262, "O": 174}, "rms_displacement_along_one_axis_at_298_K_Å": {"Ca": 0.076, "Sc": 0.062, "O": 0.073}, "rms_displacement_along_one_axis_at_0_K_Å": {"Ca": 0.047, "Sc": 0.04, "O": 0.054}, "rms_displacement_by_axis_at_298_K_Å": {"Ca": {"a": 0.079, "b": 0.071, "c": 0.077}, "Sc": {"a": 0.065, "b": 0.059, "c": 0.062}, "O": {"a": 0.076, "b": 0.069, "c": 0.073}}}, "structure": {"cell": {"a": 9.44, "b": 3.138, "c": 11.095}, "sites": [["Ca", "4c", 0.2443, 0.25, 0.1527], ["Sc", "4c", 0.0701, 0.25, 0.3876], ["Sc", "4c", 0.0802, 0.25, 0.893], ["O", "4c", 0.08, 0.25, 0.5756], ["O", "4c", 0.2923, 0.25, 0.8281], ["O", "4c", 0.3765, 0.25, 0.524], ["O", "4c", 0.4781, 0.25, 0.284]], "relaxed_in": "r²SCAN", "starting_structure": "a measured one from the Crystallography Open Database"}, "ground_state": {"method": "r²SCAN", "program": "dft", "energy_above_hull_meV_per_atom": 0, "magnetic_order": "none"}, "notes_on_the_results": {"notes": ["The zone's boundary is listed only where a wave doubles the cell. The softest mode there has 47% of its kinetic energy on Sc, 32% on O and 21% on Ca, and moves the atoms mostly along a.", "The spectrum has no gap wider than 6 cm⁻¹."]}, "run_times": {"this_property": ["r²SCAN single point, 29 runs (28 atoms, 32 k-points): 25 to 42 s each on 4 vCPUs (AMD EPYC), summing to 19 min.", "r²SCAN single point, 130 runs: from 17 s (56 atoms, 16 k-points) to 75 s (112 atoms, 8 k-points) on 16 vCPUs (AMD EPYC), summing to 69 min.", "r²SCAN DFPT permittivity and Born charges with their ground state (28 atoms, 32 k-points, further k-points of its own for the field's response): 22 s on 16 vCPUs (AMD EPYC).", "phonopy, phonon spectrum and thermal properties from given force constants (28 atoms): 7 s on 4 vCPUs (AMD EPYC).", "phonopy, phonon density of states from given force constants (28 atoms): 3 s on 4 vCPUs (AMD EPYC).", "phonopy, phonon dispersion from given force constants (28 atoms): 2 s on 4 vCPUs (AMD EPYC).", "Together these used 20 vCPU-hours."]}}